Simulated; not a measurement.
{"material": "amorphous SiO₂/largely crystalline HfO₂ with an oxide layer of 50% In and 50% U", "family": "dipole layers between amorphous silica and largely crystalline hafnia", "design": {"dopant": "U", "codopant": "In", "share": 50}, "added_cations_1e14_per_cm2": {"In": 3.63, "U": 3.63}, "method": "Learned potentials made this structure. NEP89 quenched the two films, and PET-MAD relaxed them, and then, with every mass set to 25 u, melted the middle of the stack at 5000 K, held it at 3200 K for 4.5 ps, cooled it to 1400 K in 9 ps and then to 100 K, and relaxed it. r²SCAN at 500 eV (PAW, Γ point, dipole correction) then relaxed it for up to 12 steps, towards 0.12 eV/Å. Atoms tagged 0 stayed where the potentials put them, and those tagged 2 moved as one body. The undoped stacks' and crystalline oxides' values were calculated beforehand in the DFT code, with the same PAW files. A threshold shift is the vacuum step of a blank, which is the same stack with a layer of HfO₂, less this stack's.", "check_against_measurements": "This method missed its check: for six elements, differences between mean shifts were 0.32 V off, where 0.25 was allowed and predicting no change gives 0.44. That supports a large change's direction, and not its size. The other quantities are unchecked. No measured shift was compared for In. No measured shift was compared for U.", "limits": "There is no silicon channel, gate metal or fixed charge, and the layer was put at the interface by hand. The potentials have no explicit long-range electrostatics. PET-MAD's energies favour large dipoles more than r²SCAN's do, so it probably exaggerates differences between layers. The slab's free faces can set its gap. The melt's height is fixed by an assumed volume for each oxide, which the added thickness mostly repeats.", "note": "This is one small glass. Its step scatters from glass to glass by 0.6 to 1.2 V, depending on the layer, so only the mean of many is a prediction. A state's shares are as the DFT code divides it among the atoms, and another division would give other shares.", "zero_of_the_shifts": "The blank only adds HfO₂ to HfO₂, which should shift nothing, yet its vacuum step lies 0.26 ± 0.05 V from that of the stack with no layer, for an unknown cause. So the zero of these shifts is unsure by about that much, and those from the blank were mostly more negative than the measured ones. This layer's mean shift is negative from the blank and positive from the stack with no layer, so the calculation doesn't show which way it moves a threshold.", "threshold_shift_of_all_cells_V": {"mean": -0.14, "standard_error": 0.062, "cells": 125, "mean_from_the_stack_with_no_layer": 0.115}, "r2SCAN": {"vacuum_step_hafnia_less_silica_eV": -1.097, "slab_gap_eV": 1.819, "highest_filled_state_shares": {"O": 0.85, "Si": 0.01, "Hf": 0.01, "U": 0.12, "In": 0.01}, "lowest_empty_state_shares": {"O": 0.08, "Si": 0.0, "Hf": 0.0, "U": 0.92, "In": 0.0}, "threshold_shift_V": -0.132, "largest_force_left_eV_per_angstrom": 0.082, "dopants": {"In": {"effective_coordination_number": 5.24, "oxygen_bond_angstrom": 2.166, "share_of_its_oxygens_on_Si": 0.21, "share_of_its_oxygens_on_Hf": 0.63}, "U": {"effective_coordination_number": 3.98, "oxygen_bond_angstrom": 1.98, "share_of_its_oxygens_on_Si": 0.16, "share_of_its_oxygens_on_Hf": 0.42}}, "Si_O_Si_bridges": 44, "oxygens_on_one_Si": 8, "O_O_bonds": 0}, "structure_from_the_learned_potentials": {"cell_angstrom": [10.5, 10.5, 30.0], "elements": "O Si O O Si Si O O O O O Si O Si O Si O O Si O O O O Si Si O Si O Si O Si O O O Si Si O O Si O O O Si O Si O Si Si Si O O O Si Si O O O Si O O O O O O O Si O O O O O O O O O Hf Hf O O O O O O O O Hf O O O O O O O Hf O O O O O O Hf Hf O O O O Hf O Hf Hf O O O Hf Hf O O O O Hf O O O Hf O Hf O O O Hf Hf Hf O Hf O Hf O Hf Hf Hf Hf O O Hf U O In O O In O O O O O O O U O O In O O O O O O In U U", "tags": "10000011001001100010110110111100101010111001000100110000111000100000101021221112222212211222121221111221111112211112122111212222222222111122111111111111111111111111111111", "positions_angstrom": [[8.345, 9.521, 9.681], [5.124, 1.172, 6.279], [5.323, 3.706, 8.617], [8.865, 1.651, 5.982], [7.66, 2.62, 6.501], [10.136, 1.412, 6.952], [7.312, 1.584, 12.504], [3.535, 0.594, 10.382], [8.237, 4.099, 6.248], [4.528, 6.225, 8.623], [10.189, 9.361, 11.914], [8.641, 9.618, 8.109], [7.549, 8.554, 5.257], [4.15, 10.36, 17.685], [8.226, 0.317, 15.956], [0.167, 6.698, 8.643], [8.772, 8.165, 7.407], [3.753, 8.69, 9.084], [2.872, 9.967, 9.428], [9.89, 0.076, 7.83], [0.785, 3.636, 10.315], [4.67, 1.079, 12.559], [0.75, 8.021, 7.847], [9.724, 7.76, 11.55], [0.822, 10.347, 11.224], [2.434, 0.303, 8.142], [7.208, 8.781, 10.595], [8.097, 7.793, 11.515], [3.2, 1.205, 11.857], [3.273, 4.31, 9.941], [5.025, 7.752, 8.667], [9.002, 6.321, 5.438], [6.04, 1.818, 10.34], [10.246, 2.674, 7.98], [8.576, 2.596, 12.085], [6.013, 2.256, 8.814], [1.875, 0.377, 12.364], [3.163, 4.462, 7.219], [10.306, 2.508, 9.694], [2.739, 2.741, 11.909], [6.324, 9.889, 11.349], [3.552, 1.296, 5.898], [1.809, 5.321, 6.917], [2.484, 3.127, 15.818], [9.44, 5.14, 6.467], [1.423, 5.681, 8.47], [2.34, 0.419, 6.533], [2.185, 4.018, 11.07], [8.935, 7.883, 5.798], [7.305, 10.165, 7.384], [1.607, 9.356, 10.226], [8.258, 4.077, 12.584], [4.047, 4.688, 8.611], [1.264, 8.144, 6.297], [5.156, 1.198, 7.917], [0.493, 4.634, 6.197], [6.218, 7.873, 9.73], [6.049, 0.944, 11.698], [8.872, 2.653, 10.467], [9.471, 5.82, 7.944], [0.996, 1.225, 6.127], [10.416, 8.448, 5.394], [2.107, 5.279, 12.06], [2.024, 6.709, 6.051], [6.22, 2.295, 5.789], [6.49, 9.203, 6.336], [7.465, 2.416, 8.105], [5.609, 8.139, 7.191], [10.279, 7.166, 10.142], [2.268, 9.375, 6.01], [0.34, 1.063, 10.256], [5.518, 10.246, 5.601], [4.38, 5.013, 24.693], [2.966, 5.111, 20.503], [6.865, 10.262, 22.925], [8.34, 3.262, 24.312], [9.447, 6.678, 20.506], [5.449, 8.564, 21.052], [9.994, 8.708, 17.04], [1.615, 3.259, 22.927], [4.383, 8.511, 24.69], [6.862, 3.263, 22.93], [9.587, 3.271, 22.725], [4.383, 1.512, 24.69], [3.101, 5.3, 17.557], [5.75, 5.013, 23.22], [4.34, 10.264, 22.733], [5.453, 3.106, 19.093], [0.36, 3.299, 19.329], [1.615, 6.759, 22.929], [1.94, 1.507, 24.74], [9.635, 1.514, 24.679], [8.222, 1.462, 20.886], [0.501, 5.01, 23.212], [0.313, 10.214, 19.186], [7.194, 8.514, 24.741], [1.94, 5.007, 24.742], [0.246, 1.451, 21.072], [6.22, 7.835, 16.949], [5.565, 1.409, 21.055], [1.489, 1.566, 19.435], [0.505, 8.508, 23.209], [4.336, 6.764, 22.734], [5.385, 4.985, 21.134], [0.964, 7.061, 15.492], [3.898, 9.022, 16.863], [6.832, 1.521, 19.431], [5.67, 6.648, 19.124], [9.691, 0.078, 17.289], [0.505, 1.508, 23.209], [7.196, 1.511, 24.74], [0.126, 0.571, 15.119], [0.219, 5.084, 21.044], [9.35, 10.209, 20.648], [4.111, 3.364, 20.62], [1.94, 8.51, 24.74], [3.017, 1.512, 20.835], [6.864, 6.762, 22.93], [1.618, 10.26, 22.924], [1.589, 4.93, 18.977], [2.876, 8.686, 21.028], [0.542, 6.824, 19.038], [9.633, 5.015, 24.686], [9.324, 3.337, 20.612], [9.635, 8.511, 24.681], [8.341, 6.76, 24.313], [4.335, 3.268, 22.735], [9.588, 6.763, 22.724], [7.193, 5.012, 24.743], [3.086, 3.258, 24.319], [8.341, 10.261, 24.31], [5.752, 1.512, 23.218], [9.591, 10.263, 22.724], [3.087, 10.258, 24.316], [0.227, 8.477, 21.066], [9.895, 6.682, 16.952], [2.884, 10.339, 18.856], [4.292, 6.787, 20.618], [3.087, 6.758, 24.319], [5.753, 8.513, 23.218], [4.192, 10.242, 20.689], [0.411, 4.868, 17.184], [8.203, 5.048, 20.608], [1.647, 8.552, 19.503], [9.088, 0.063, 14.119], [3.201, 7.394, 18.929], [6.973, 8.374, 18.851], [5.684, 4.872, 17.025], [8.642, 6.198, 15.577], [9.082, 5.314, 13.878], [7.768, 9.496, 13.582], [3.811, 6.478, 15.204], [2.792, 3.106, 18.88], [8.266, 8.468, 20.482], [9.336, 3.039, 15.643], [0.638, 4.676, 14.288], [8.462, 6.583, 18.516], [1.796, 6.418, 13.844], [2.456, 7.924, 13.085], [5.419, 10.256, 18.858], [6.929, 4.911, 18.812], [9.738, 1.791, 12.892], [0.663, 1.531, 17.438], [10.154, 6.848, 12.799], [8.173, 10.492, 18.751], [8.044, 3.057, 18.917], [4.354, 1.278, 17.001], [4.208, 3.352, 17.238], [0.63, 3.069, 15.827], [4.528, 6.82, 16.976]]}, "structure_after_r2SCAN": {"cell_angstrom": [10.5, 10.5, 30.0], "elements": "O Si O O Si Si O O O O O Si O Si O Si O O Si O O O O Si Si O Si O Si O Si O O O Si Si O O Si O O O Si O Si O Si Si Si O O O Si Si O O O Si O O O O O O O Si O O O O O O O O O Hf Hf O O O O O O O O Hf O O O O O O O Hf O O O O O O Hf Hf O O O O Hf O Hf Hf O O O Hf Hf O O O O Hf O O O Hf O Hf O O O Hf Hf Hf O Hf O Hf O Hf Hf Hf Hf O O Hf U O In O O In O O O O O O O U O O In O O O O O O In U U", "tags": "10000011001001100010110110111100101010111001000100110000111000100000101021221112222212211222121221111221111112211112122111212222222222111122111111111111111111111111111111", "positions_angstrom": [[8.35, 9.523, 9.682], [5.124, 1.172, 6.279], [5.323, 3.706, 8.617], [8.865, 1.651, 5.982], [7.66, 2.62, 6.501], [10.136, 1.412, 6.952], [7.345, 1.562, 12.486], [3.551, 0.584, 10.376], [8.237, 4.099, 6.248], [4.528, 6.225, 8.623], [10.177, 9.377, 11.907], [8.641, 9.618, 8.109], [7.549, 8.554, 5.257], [4.07, 10.308, 17.592], [8.148, 0.128, 15.9], [0.167, 6.698, 8.643], [8.772, 8.165, 7.407], [3.753, 8.69, 9.084], [2.872, 9.963, 9.425], [9.89, 0.076, 7.83], [0.791, 3.628, 10.309], [4.685, 1.079, 12.557], [0.75, 8.021, 7.847], [9.728, 7.773, 11.552], [0.829, 10.344, 11.22], [2.434, 0.303, 8.142], [7.212, 8.778, 10.59], [8.1, 7.8, 11.52], [3.213, 1.196, 11.847], [3.272, 4.316, 9.937], [5.025, 7.752, 8.667], [9.002, 6.321, 5.438], [6.046, 1.837, 10.345], [10.246, 2.674, 7.98], [8.573, 2.64, 12.063], [6.013, 2.256, 8.814], [1.89, 0.369, 12.352], [3.163, 4.462, 7.219], [10.311, 2.505, 9.69], [2.763, 2.732, 11.883], [6.322, 9.897, 11.321], [3.552, 1.296, 5.898], [1.809, 5.321, 6.917], [2.381, 3.122, 15.763], [9.44, 5.14, 6.467], [1.423, 5.681, 8.47], [2.34, 0.419, 6.533], [2.187, 4.011, 11.063], [8.935, 7.883, 5.798], [7.305, 10.165, 7.384], [1.607, 9.354, 10.22], [8.174, 4.101, 12.55], [4.047, 4.688, 8.611], [1.264, 8.144, 6.297], [5.156, 1.198, 7.917], [0.493, 4.634, 6.197], [6.222, 7.871, 9.726], [6.054, 0.942, 11.686], [8.875, 2.664, 10.455], [9.471, 5.82, 7.944], [0.996, 1.225, 6.127], [10.416, 8.448, 5.394], [2.078, 5.255, 12.061], [2.024, 6.709, 6.051], [6.22, 2.295, 5.789], [6.49, 9.203, 6.336], [7.465, 2.416, 8.105], [5.609, 8.139, 7.191], [10.273, 7.172, 10.141], [2.268, 9.375, 6.01], [0.332, 1.058, 10.261], [5.518, 10.246, 5.601], [4.289, 4.949, 24.627], [2.892, 5.056, 20.433], [6.774, 10.198, 22.86], [8.249, 3.198, 24.246], [9.372, 6.628, 20.449], [5.381, 8.51, 20.952], [10.053, 8.631, 17.076], [1.524, 3.195, 22.861], [4.291, 8.447, 24.624], [6.771, 3.199, 22.864], [9.496, 3.206, 22.659], [4.292, 1.448, 24.624], [3.02, 5.271, 17.525], [5.659, 4.949, 23.154], [4.249, 10.2, 22.667], [5.367, 3.024, 19.016], [0.276, 3.217, 19.306], [1.524, 6.695, 22.863], [1.849, 1.443, 24.674], [9.544, 1.45, 24.613], [8.134, 1.406, 20.827], [0.41, 4.945, 23.146], [0.258, 10.177, 19.132], [7.103, 8.449, 24.675], [1.848, 4.942, 24.676], [0.161, 1.377, 21.016], [6.107, 7.737, 16.939], [5.483, 1.344, 20.981], [1.414, 1.507, 19.382], [0.413, 8.444, 23.143], [4.245, 6.7, 22.668], [5.304, 4.907, 21.066], [0.931, 6.987, 15.515], [3.821, 8.978, 16.752], [6.766, 1.46, 19.361], [5.595, 6.548, 19.091], [9.668, -0.009, 17.217], [0.414, 1.444, 23.143], [7.104, 1.447, 24.674], [0.024, 0.478, 15.113], [0.15, 5.03, 20.967], [9.282, 10.161, 20.584], [4.045, 3.298, 20.552], [1.849, 8.446, 24.674], [2.934, 1.448, 20.77], [6.773, 6.698, 22.864], [1.526, 10.195, 22.858], [1.471, 4.842, 18.958], [2.787, 8.636, 20.946], [0.496, 6.749, 18.979], [9.542, 4.95, 24.62], [9.228, 3.271, 20.564], [9.544, 8.446, 24.615], [8.25, 6.696, 24.247], [4.244, 3.203, 22.669], [9.496, 6.699, 22.658], [7.102, 4.948, 24.677], [2.994, 3.194, 24.253], [8.25, 10.196, 24.244], [5.661, 1.447, 23.152], [9.5, 10.198, 22.658], [2.996, 10.194, 24.25], [0.155, 8.417, 20.989], [9.848, 6.617, 16.927], [2.816, 10.284, 18.767], [4.204, 6.711, 20.558], [2.996, 6.694, 24.253], [5.662, 8.448, 23.152], [4.107, 10.186, 20.616], [0.31, 4.759, 17.15], [8.133, 4.996, 20.551], [1.564, 8.503, 19.42], [8.955, 0.158, 14.049], [3.179, 7.386, 18.852], [6.831, 8.317, 18.863], [5.589, 4.822, 16.958], [8.582, 6.206, 15.539], [9.024, 5.336, 13.835], [7.68, 9.523, 13.554], [3.69, 6.412, 15.114], [2.708, 3.056, 18.813], [8.195, 8.414, 20.431], [9.22, 2.914, 15.574], [0.524, 4.624, 14.268], [8.395, 6.541, 18.47], [1.782, 6.388, 13.858], [2.343, 7.9, 13.039], [5.344, 10.204, 18.765], [6.858, 4.856, 18.734], [9.753, 1.886, 12.906], [0.574, 1.511, 17.383], [10.148, 6.861, 12.807], [8.127, 10.449, 18.683], [7.964, 3.008, 18.858], [4.249, 1.232, 16.91], [4.117, 3.303, 17.168], [0.526, 3.007, 15.75], [4.403, 6.77, 16.94]]}, "run_times": ["melt and quench of 2 cells with the learned potential PET-MAD, 64 runs (170 atoms): 2,720 to 5,560 s each on 4 vCPUs (AMD EPYC, Intel Xeon).", "r²SCAN relaxation, 128 runs (170 atoms): 458 to 3,159 s each on 16 vCPUs (AMD EPYC, Intel Xeon).", "HSE06 single point, 4 runs (170 atoms): 828 to 1,350 s each on 16 vCPUs (AMD EPYC, Intel Xeon)."]}